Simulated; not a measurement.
{"formula": "KMo3O9", "space_group": "C2/m", "property": "relaxed structure and ground state", "method": {"name": "r²SCAN+rVV10", "program": "dft", "in_general": "The crystal is relaxed with density functional theory in a plane-wave PAW code, using r²SCAN+rVV10, with spin. That is r²SCAN, a meta-GGA functional, with the nonlocal rVV10 term for dispersion forces. DFT starts from a learned potential's guess (PET-MAD or PET-OMat) where that lies near the starting structure, and from the starting structure too where the guess goes far. A few collinear magnetic orders are tried wherever a moment survives, and the relaxation keeps the starting symmetry unless such an order lowers it. All this is at 0 K, for perfectly ordered crystals, without zero-point energy, spin–orbit coupling or a Hubbard U."}, "values": {"volume_Å3_per_atom": 13.21, "density_g_per_cm3": 4.55, "formation_energy_eV_per_atom": -2.189, "cohesive_energy_eV_per_atom": 5.62, "band_gap_eV": 0.73, "least_direct_gap_eV": 0.76, "magnetic_order": "none"}, "structure": {"cell": {"a": 14.118, "b": 7.659, "c": 6.361, "beta": 92.35}, "sites": [["K", "4i", 0.1828, 0, 0.84], ["Mo", "4i", 0.3736, 0, 0.36], ["Mo", "8j", 0.0627, 0.2404, 0.2669], ["O", "4g", 0, 0.2402, 0], ["O", "4i", 0.0407, 0, 0.2958], ["O", "4i", 0.2687, 0, 0.4825], ["O", "4i", 0.3462, 0, 0.0976], ["O", "4i", 0.4594, 0, 0.6942], ["O", "8j", 0.0851, 0.2626, 0.5877], ["O", "8j", 0.1762, 0.2397, 0.1977]], "relaxed_in": "r²SCAN+rVV10", "starting_structure": "a measured one from the Crystallography Open Database", "before_relaxation": {"space_group": "C2/m", "cell": {"a": 14.299, "b": 7.737, "c": 6.394, "beta": 92.62}, "sites": [["K", "4i", 0.183, 0, 0.8351], ["Mo", "4i", 0.377, 0, 0.3594], ["Mo", "8j", 0.0601, 0.2396, 0.269], ["O", "4g", 0, 0.2415, 0], ["O", "4i", 0.0401, 0, 0.2951], ["O", "4i", 0.2739, 0, 0.4824], ["O", "4i", 0.3473, 0, 0.0967], ["O", "4i", 0.4615, 0, 0.6897], ["O", "8j", 0.0835, 0.2622, 0.5911], ["O", "8j", 0.1726, 0.2412, 0.2037]]}}, "measured": ["Measured at an unlisted temperature: a = 14.299 Å, b = 7.737 Å, c = 6.394 Å and β = 92.62° (Zeitschrift für Naturforschung B 32, 365, 1977; COD 7221173). The relaxed volume is 2.8% smaller. In the measured cell, the relaxed fractional coordinates put every atom within 0.08 Å of its measured place."], "notes_on_the_results": {"notes": ["Relaxed KMo₃O₉: space group C2/m, 26 atoms in the primitive cell, 13.21 Å³ per atom, 4.55 g/cm³", "Neighbours: K has 11 O at 2.62 to 3.36 Å [1 more O at 3.59 Å]. Mo1 has 6 O (2 at 1.70, 2 at 1.93 and 2 at 2.40 Å, the nearest two 106° apart) [MoO₆ octahedron, uneven bonds, angles 70 to 106°]. Mo2 has 6 O (5 at 1.68 to 2.06 and 1 at 2.32 Å) [MoO₆ octahedron, uneven bonds, angles 73 to 101°]. O1 has 2 Mo at 1.88 Å (180° apart) and 2 K at 3.36 Å. O2 has 2 Mo at 1.88 Å (157° apart) and 1 K at 3.24 Å. O3 and O4 have 1 Mo at 1.70 Å and 1 K at 2.62 to 2.77 Å. O5 has 4 Mo (2 at 2.03 and 2 at 2.40 Å, the nearest two 157° apart). O6 has 3 Mo (1 at 1.93, 1 at 2.06 and 1 at 2.32 Å, the nearest two 106° apart) and 1 K at 2.89 Å. O7 has 1 Mo at 1.68 Å and 2 K at 2.83 and 2.93 Å. The shortest Mo–Mo distance is 3.20 Å and K–Mo 3.74 Å.", "Formation energy: −2.189 eV per atom, from bcc K (space group Im-3m), bcc Mo (space group Im-3m) and O₂ molecules.", "Magnetism: no moments. No lower state came from starting with parallel or opposed spins.", "Band gap (r²SCAN+rVV10): 0.73 eV, indirect, from the zone-boundary point k = (0.5, 0.5, 0) to a point near k = (0.17, 0.5, −0.31). The least direct gap is 0.76 eV, at the zone-boundary point k = (0.5, 0.5, 0). Here k is in the reciprocal axes of the conventional cell."]}, "run_times": {"this_calculation": ["The learned potential PET-MAD, first guess at the structure, which DFT may not use (26 atoms): 11 s on 4 vCPUs (Intel Xeon).", "r²SCAN+rVV10 single point, 3 runs (26 atoms): from 9 s (30 k-points, spin-polarised) to 12 s (120 k-points) on 16 vCPUs (AMD EPYC), summing to 32 s.", "r²SCAN+rVV10 single point (26 atoms, 24 k-points, light settings): 17 s on 4 vCPUs (AMD EPYC).", "r²SCAN+rVV10 relaxation (26 atoms, 30 k-points, 8 steps): 16 s on 16 vCPUs (AMD EPYC).", "r²SCAN+rVV10 single point with band energies, 2 runs (26 atoms, 72 k-points): 15 s (bands at 52 k-points) and 26 s (bands at 123 k-points) on 16 vCPUs.", "Together these used 26 vCPU-minutes."]}}